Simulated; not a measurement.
{"formula": "NpO2", "space_group": "Fm-3m", "property": "refractive index and optical absorption", "method": {"name": "r²SCAN by independent particles, moved to HSE06's gap, without excitons, local fields, phonons or spin–orbit coupling", "program": "dft", "known_error": "We have no test on magnets, and in our tests on 54 other crystals with direct gaps over 1.2 eV, it missed the refractive index measured below the gap by 3% on average."}, "notes": ["Spin–orbit coupling, which is left out, splits a partly filled f shell, and may change the gap and this spectrum markedly.", "The onsets share the error of HSE06's gap. In our tests on four magnetic dioxides of actinides, HSE06 missed the measured gap by 0.3 eV on average.", "The remaining notes are on the crystal's structure and ground state.", "A partly filled 5f shell has several states in r²SCAN, and a calculation can end in one that is up to 0.1 eV per atom above the lowest, with another gap and another ranking of the magnetic orders.", "The ground state's moments on neptunium are the spins alone, without the orbital moments that spin–orbit coupling brings. The real moments on neptunium, and their order, may be quite different, or they may vanish.", "r²SCAN puts the filled 5f levels of neptunium too high and the empty ones too low, so the real gap may be much wider than r²SCAN's, as it was by 1.5 to 2 eV in our tests of three dioxides.", "With spin–orbit coupling a gap in r²SCAN is usually too narrow, so it needn't be nearer the real one than the gap without.", "r²SCAN can choose the wrong magnetic order, or give one to a crystal that really has none."], "values": {"refractive_index_at_long_wavelengths": 2.28, "electronic_permittivity": 5.2, "refractive_index_at_589_nm": 2.4, "abbe_number": 9.8, "onset_of_direct_absorption_at_1_per_μm_eV": 3.01, "onset_above_band_gap_eV": 0.3, "onset_of_direct_absorption_at_10_per_μm_eV": 3.04, "direct_absorption_at_589_nm_per_μm": 0, "efficiency_of_an_ideal_solar_cell_0.5_μm_thick_by_direct_absorption_percent": 4.0}, "structure": {"cell": {"a": 5.429}, "sites": [["Np", "4a", 0, 0, 0], ["O", "8c", 0.25, 0.25, 0.25]], "relaxed_in": "r²SCAN", "starting_structure": "a measured one from the Crystallography Open Database"}, "measured": ["The measured optical gap is 2.85 ± 0.1 eV, at room temperature, by optical absorption, on an epitaxial film, taken here to be of the form with space group Fm-3m (McCleskey et al., Journal of Applied Physics, 2013).", "A measured optical gap includes the effect of vibrations, which usually narrow it, by as much as 1 eV in the widest gaps. The exciton's binding lowers it too, and only some calculations include that. It can lie above a calculated one where the gap is indirect or forbidden, or where it is read from a Tauc plot, which depends on the kind of transition that is assumed."], "ground_state": {"method": "r²SCAN", "program": "dft", "energy_above_hull_meV_per_atom": 0, "magnetic_order": "ferromagnetic"}, "notes_on_the_results": {"notes": ["Every transition is moved up by 2.08 eV, which makes the least direct gap 3.00 eV, as in HSE06. The band gap in HSE06 is 2.71 eV, and without phonons nothing is absorbed between the two.", "The transition across r²SCAN's least direct gap, at L, is forbidden or nearly so: its Kane energy 2|p|²/m is under 0.01 eV. No transition at that point up to 3.0 eV higher has a mean Kane energy of 1 eV. But absorption is strong just above that gap, so the transition across the least direct gap doesn't describe the edge.", "Up to 10 eV, the mean ε₂, smoothed, has 5 peaks, of which the lowest in energy and the most prominent are 4.1 at 3.1 eV, 4.4 at 3.9 eV, 2.7 at 6.2 eV and 5.3 at 7.8 eV.", "Sunlight (AM1.5G) offers 3.9 mA/cm² above the band gap of 2.71 eV, of which a film 500 nm thick on a mirror, with no reflection at its front, absorbs 1.8 by direct transitions. With only the radiative loss of a perfect absorber with that gap, a film's efficiency would be 4.0%. That is as uncertain as the absorption near the edge.", "The shift exceeds the gap that it corrects, so the strength of the absorption near the edge is uncertain. Where that absorption is strong, the index is uncertain too, even at long wavelengths. In a magnet one shift for all transitions is crude, and those within an ion's own shell, which colour many such crystals, are missing. With Np, spin–orbit coupling could lower the edge by as much as 1.2 eV. If p, d or f levels of Np form a band edge, spin–orbit coupling mixes them, which can brighten a weak or forbidden transition, though not one that parity forbids. r²SCAN misplaces the f levels of Np, so the transitions from or to them are unreliable."]}, "run_times": {"this_property": ["HSE06 single point with band energies, 2 runs (3 atoms, 6×6×6 k-mesh, bands at 2 k-points, spin-polarised): 20 to 24 s each on 16 vCPUs (AMD EPYC).", "PBEsol+U single point, 2 runs (3 atoms, 4×4×4 k-mesh, spin-polarised): 2 s each on 4 vCPUs (AMD EPYC).", "PBEsol+U search for the lowest filling of the orbitals (3 atoms, 4×4×4 k-mesh, spin-polarised, light settings): 9 s on 4 vCPUs (AMD EPYC).", "r²SCAN single point with independent-particle optics, 2 runs (3 atoms, 1,024 k-points, spin-polarised): 11 s (1 k-point for the optics, 17 empty bands) and 54 s (22 empty bands) on 4 vCPUs (AMD EPYC).", "Together these used 17 vCPU-minutes."]}}